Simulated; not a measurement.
{"formula": "PtSnTe", "space_group": "Pca2_1", "property": "relaxed structure and formation energy", "method": {"name": "r²SCAN", "program": "our DFT code", "known_error": "On compounds other than oxides and halides in our tests, it missed measured formation enthalpies by 0.06 eV per atom and volumes by 1.6% on average. Its competing phases and elements may have used any of our builds. Put on one zero, their energies agreed within 0.13 meV per atom in nine of ten, but about one magnetic run in fifty ended in another state."}, "notes": ["A learned potential took the relaxation's first steps, and DFT finished it. No distortion of lower symmetry was looked for, except any that an order of spins or orbitals brings, so the crystal may be unstable against one.", "The hull is built from a list of measured and predicted phases of these elements, in the same method. Most of those were relaxed by a learned potential and then loosely by DFT, which in a few left the potential's cell as it was.", "In our tests the cohesive energies of 22 transition metals missed by 0.4 eV per atom on average, and a compound carries its elements' errors in proportion.", "The formation energy is relative to fcc Pt, grey Sn and trigonal Te."], "caution": "Some of these results are doubtful; see the notes after them.", "structure": {"cell": {"a": 6.542, "b": 6.567, "c": 6.528}, "sites": [["Pt", "4a", 0.0043, 0.2452, 0], ["Sn", "4a", 0.1286, 0.1189, 0.37], ["Te", "4a", 0.1247, 0.6287, 0.1229]], "relaxed_in": "r²SCAN", "before_relaxation": {"source": "a calculated one from the Materials Cloud three-dimensional crystals database, as copied in the data set Massive Atomic Diversity", "space_group": "Pca2_1", "cell": {"a": 6.499, "b": 6.514, "c": 6.485}, "sites": [["Pt", "4a", 0.0042, 0.2466, 0], ["Sn", "4a", 0.13, 0.1178, 0.3685], ["Te", "4a", 0.125, 0.6282, 0.1229]]}}, "values": {"formation_energy_eV_per_atom": -0.564, "energy_above_hull_meV_per_atom": 0, "cohesive_energy_eV_per_atom": 4.3, "band_gap_eV": 0.06, "gap_is_direct": false, "least_direct_gap_eV": 0.25, "density_g_per_cm3": 10.45, "volume_Å3_per_atom": 23.38, "magnetic_order": "none", "formation_energy_with_spin_orbit_eV_per_atom": -0.542, "band_gap_with_spin_orbit_eV": 0.0, "states_at_fermi_level_with_spin_orbit_per_eV_per_atom": 0.007, "dimensions_of_bonding": 3, "is_polar": true, "nearest_neighbours_Å": {"Pt–Sn": 2.68, "Pt–Te": 2.73}, "neighbours": {"Pt": "3 Sn at 2.68 Å and 3 Te (1 at 2.73, 1 at 2.74 and 1 at 2.76 Å)", "Sn": "3 Pt at 2.68 Å and 2 Te at 2.87 and 3.60 Å [1 more Te at 3.72 Å]", "Te": "3 Pt (1 at 2.73, 1 at 2.74 and 1 at 2.76 Å) and 2 Sn at 2.87 and 3.60 Å"}, "shortest_distances_of_other_pairs_Å": {"Sn–Sn": 3.63}, "lowest_mixture_of_other_formulas": [{"formula": "PtSn", "space_group": "P6_3/mmc", "share_of_atoms": 0.444, "formation_energy_eV_per_atom": -0.607, "structure_is_from": "the Materials Project"}, {"formula": "PtTe2", "space_group": "P-3m1", "share_of_atoms": 0.333, "formation_energy_eV_per_atom": -0.429, "structure_is_from": "the Materials Project"}, {"formula": "SnTe", "space_group": "R3m", "share_of_atoms": 0.222, "formation_energy_eV_per_atom": -0.265, "structure_is_by_analogy": true}], "energy_above_that_mixture_meV_per_atom": -93}, "notes_on_the_results": {"notes": ["The values with spin–orbit coupling rest on a further run, with no atom moved. All the others leave it out. In our tests on six compounds, our DFT code and VASP differed by 0.01 eV per atom on average in the coupling's effect on the formation energy. The states at the Fermi level that it has with the coupling are averaged over about 0.1 eV, and the mesh of k-points doesn't resolve so few.", "With a gap as narrow as this crystal's, r²SCAN can put the wrong valley lowest, as it does in Ge.", "Through its 3 Te, Pt shares corners with 6 Pt (Pt–Te–Pt 117°). That count leaves out Sn.", "Another structure of this formula, one built by analogy in space group Pbca, lies 4 meV per atom below the crystal, which counts as a tie, and its volume is about 2% larger.", "No moments survive from a start with parallel spins.", "The band gap is indirect, from a point near k = (0.31, 0.31, 0) to a point near k = (0, 0.07, 0). The least direct gap lies at a point near k = (0, 0.19, 0). Here k is in the reciprocal axes of the conventional cell.", "With spin–orbit coupling any gap is at most 0.05 eV.", "Without spin–orbit coupling, a narrow gap in r²SCAN of a compound of Sb, Te, Hg or Tl can be too wide as well as too narrow."]}, "run_times": {"relaxation_and_ground_state": ["Our DFT code, r²SCAN single point, 5 runs (12 atoms): from 12 s (54 k-points, light settings) to 23 s (54 k-points, spin-polarised, light settings) on 4 vCPUs (AMD EPYC), summing to 94 s.", "Our DFT code, r²SCAN relaxation (12 atoms, 96 k-points, 5 steps): 11 s on 16 vCPUs (AMD EPYC).", "Our DFT code, r²SCAN single point with band energies, 2 runs (12 atoms, 96 k-points): 15 s (bands at 110 k-points) and 16 s (bands at 66 k-points) on 16 vCPUs (AMD EPYC).", "Our DFT code, r²SCAN single point with band energies (12 atoms, 96 k-points, bands at 26 k-points): 26 s on 4 vCPUs (AMD EPYC).", "Our DFT code, r²SCAN+SOC single point with band energies, 2 runs (12 atoms, 54 k-points): 28 s (bands at 17 k-points) and 44 s (with a search for the band edges over many further k-points) on 16 vCPUs (AMD EPYC).", "Our DFT code, r²SCAN+SOC single point with density of states (12 atoms, 5×5×5 k-mesh, 10×10×10 k-mesh for the density of states): 7.0 min on 16 vCPUs (AMD EPYC).", "Together these used 2.5 vCPU-hours."]}}